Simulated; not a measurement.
{"formula": "MgB2", "space_group": "P6/mmm", "property": "electric field gradients and quadrupole couplings", "method": {"name": "r²SCAN", "program": "dft", "known_error": "In our tests on 74 crystals, 83 quadrupole couplings of various elements lay typically 10% from the measured ones, and within 25% four times in five, though small ones can be far off."}, "notes": ["The gradients are for atoms at rest. Vzz is the tensor's principal value of largest size. A coupling is the size of eQVzz/h, for the isotope's tabulated quadrupole moment Q (Stone, IAEA, INDC(NDS)-0833, 2021)."], "caution": "Some of these results are doubtful; see the notes after them.", "structure": {"cell": {"a": 3.068, "c": 3.514}, "sites": [["Mg", "1a", 0, 0, 0], ["B", "2d", "1/3", "2/3", 0.5]], "relaxed_in": "r²SCAN", "starting_structure": "a measured one from the Crystallography Open Database"}, "values": {"sites": {"Mg": {"Vzz_1e21_V_per_m2": -0.31, "asymmetry": 0.0, "isotope": "25Mg", "quadrupole_coupling_size_MHz": 1.5, "highest_NQR_line_MHz": 0.449}, "B": {"Vzz_1e21_V_per_m2": 1.68, "asymmetry": 0.0, "Vzz_axis": "along c", "isotope": "11B", "quadrupole_coupling_size_MHz": 1.65, "highest_NQR_line_MHz": 0.827}}}, "measured": ["The measured quadrupole coupling of its B atoms is 1.69 MHz, for ¹¹B, by nuclear magnetic resonance (assessed by Bastow et al., Solid State Nuclear Magnetic Resonance, 2026).", "The measured quadrupole coupling of its Mg atoms is 1.49 MHz, for ²⁵Mg, at room temperature, by nuclear magnetic resonance, on a powder (Bastow et al., Solid State Nuclear Magnetic Resonance, 2026)."], "ground_state": {"method": "r²SCAN", "program": "dft", "energy_above_hull_meV_per_atom": 0, "magnetic_order": "none"}, "notes_on_the_results": {"notes": ["By Löwdin's projections, B's p orbital along the axis of Vzz holds 0.95 electrons, and the two across it 0.97 each on average. These counts move charge from anions to cations, so they compare only between sites with like neighbours, and to about 0.03 electron. So small an imbalance says little about the gradient.", "At Mg, a coarser mesh of k-points may change the gradient by up to a quarter, or by 0.04 × 10²¹ V/m² where it is small."]}, "run_times": {"this_property": ["r²SCAN single point with electric field gradients (3 atoms, 41,472 k-points): 7 s on 16 vCPUs (AMD EPYC).", "r²SCAN single point with electric field gradients (3 atoms, 16,767 k-points): 8 s on 4 vCPUs (AMD EPYC).", "r²SCAN single point (3 atoms, 9,196 k-points): 5 s on 4 vCPUs (AMD EPYC).", "Together these used 2.7 vCPU-minutes."]}}